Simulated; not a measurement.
{"formula": "Y6SiAs2S3", "space_group": "C2/m", "property": "electric field gradients and quadrupole couplings", "method": {"name": "r²SCAN", "program": "dft", "known_error": "In our tests on 74 crystals, 83 quadrupole couplings of various elements lay typically 10% from the measured ones, and within 25% four times in five, though small ones can be far off."}, "notes": ["The gradients are for atoms at rest. Vzz is the tensor's principal value of largest size. A coupling is the size of eQVzz/h, for the isotope's tabulated quadrupole moment Q (Stone, IAEA, INDC(NDS)-0833, 2021). A site's number counts its element's sites in the structure's order."], "structure": {"cell": {"a": 17.544, "b": 4.031, "c": 8.052, "beta": 102.94}, "sites": [["Y", "4i", 0.1639, 0, 0.0815], ["Y", "4i", 0.1665, 0, 0.5828], ["Y", "4i", 0.4996, 0, 0.2448], ["Si", "2a", 0, 0, 0], ["As", "4i", 0.3327, 0, 0.6654], ["S", "2c", 0, 0, 0.5], ["S", "4i", 0.332, 0, 0.1676]], "relaxed_in": "r²SCAN", "starting_structure": "a calculated one from the Alexandria database"}, "values": {"sites": {"Y1": {"Vzz_1e21_V_per_m2": -2.23, "asymmetry": 0.23}, "Y2": {"Vzz_1e21_V_per_m2": 0.52, "asymmetry": 0.18}, "Y3": {"Vzz_1e21_V_per_m2": 2.33, "asymmetry": 0.5}, "Si": {"Vzz_1e21_V_per_m2": 0.23, "asymmetry": 0.38}, "As": {"Vzz_1e21_V_per_m2": 1.75, "asymmetry": 0.12, "Vzz_axis": "at 54° to its shortest bond (to Y)", "isotope": "75As", "quadrupole_coupling_size_MHz": 13.1, "highest_NQR_line_MHz": 6.59}, "S1": {"Vzz_1e21_V_per_m2": -1.4, "asymmetry": 0.14, "isotope": "33S", "quadrupole_coupling_size_MHz": 2.34, "highest_NQR_line_MHz": 1.18}, "S2": {"Vzz_1e21_V_per_m2": -1.35, "asymmetry": 0.14, "isotope": "33S", "quadrupole_coupling_size_MHz": 2.27, "highest_NQR_line_MHz": 1.14}}}, "ground_state": {"method": "r²SCAN", "program": "dft", "energy_above_hull_meV_per_atom": 18, "magnetic_order": "none"}, "notes_on_the_results": {"notes": ["By Löwdin's projections, As's p orbital along the axis of Vzz holds 1.36 electrons, and the two across it 1.35 each on average. These counts move charge from anions to cations, so they compare only between sites with like neighbours, and to about 0.03 electron. In our tests an imbalance of under 0.2 electron followed the gradient poorly.", "At Y1, Y2, Y3, Si, S1 and S2, a coarser mesh of k-points may change the gradient by up to a quarter, or by 0.04 × 10²¹ V/m² where it is small."]}, "run_times": {"this_property": ["r²SCAN single point with electric field gradients, 2 runs (12 atoms): 13 s (288 k-points) and 24 s (756 k-points) on 16 vCPUs (AMD EPYC).", "r²SCAN single point (12 atoms, 288 k-points): 10 s on 16 vCPUs (AMD EPYC).", "Together these used 13 vCPU-minutes."]}}